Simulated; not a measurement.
{"formula": "Hf2Se3", "space_group": "P2_1/m", "property": "optical response and colour of a metal", "method": {"name": "r²SCAN", "program": "dft", "known_error": "In our tests on 21 metals, its reflectance near 633 nm missed the measured one by 4 percentage points in the median, but by 19 to 28 in copper, TiN and AuAl₂, and in an earlier test by 38 in VN."}, "notes": ["The spectrum is that of independent particles, without local fields or spin–orbit coupling. The free electrons' damping isn't calculated, but taken as 0.1 eV. The transitions between bands are smeared by 0.1 eV, and their lifetimes, which would smooth peaks and dips, are left out.", "A reflectance is a flat surface's at normal incidence, and the colour is that of its mirror reflection in daylight. They and ε are means over polarisations. The film is free-standing and has that mean ε, and the sunlight is AM1.5G. The sphere is far smaller than the wavelength, and a value for a range is a mean over photon energy. The dip is the lowest clear local minimum from 390 to 750 nm, and its place is only rough."], "caution": "Some of these results are doubtful; see the notes after them.", "values": {"unscreened_plasma_energy_of_free_electrons_eV": null, "polarisation_of_plasmon_and_onset": "none, as they are those of the mean ε", "lowest_plasmon_eV": null, "interband_onset_eV": null, "reflectance_percent": {"450 nm": 28, "550 nm": 21, "633 nm": 26, "650 nm": 31}, "permittivity_at_633_nm": {"ε1": 2.6, "ε2": 4.2}, "dip_in_reflectance": {"wavelength_nm": 590, "reflectance_percent": 19}, "interband_ε2": {"0.5 eV": 38, "0.75 eV": 33, "1 eV": 30, "1.25 eV": 18, "1.5 eV": 8.3, "2 eV": 3.9, "3 eV": 6.5, "5 eV": 6.6}, "colour_CIELAB": {"L*": 54, "a*": 5, "b*": -10, "C*": 11}, "sunlight_absorbed_by_an_opaque_piece_percent": 60, "daylight_through_a_10_nm_film_percent": 65, "width_of_hyperbolic_range_eV": 0.0, "absorption_of_a_small_sphere_in_water_um2_per_um3": {"400 to 700 nm": 13, "700 to 1350 nm": 9.5}, "mean_interband_ε2_from_800_to_2500_nm": 25}, "structure": {"cell": {"a": 6.727, "b": 3.768, "c": 9.439, "beta": 103.69}, "sites": [["Hf", "2e", 0.1392, 0.25, 0.1564], ["Hf", "2e", 0.2828, 0.25, 0.5003], ["Se", "2e", 0.5266, 0.25, 0.3164], ["Se", "2e", 0.7517, 0.25, 0.0056], ["Se", "2e", 0.9707, 0.25, 0.6597]], "relaxed_in": "r²SCAN", "starting_structure": "a calculated one from the Alexandria database"}, "ground_state": {"method": "r²SCAN", "program": "dft", "energy_above_hull_meV_per_atom": 36, "magnetic_order": "none"}, "notes_on_the_results": {"notes": ["In this method it is a semimetal, whose few free carriers depend on how the Fermi level is smeared. Their plasma energy comes out about 0.7 eV (0.8 along b, 0.7 at 41° from c and 0.5 at 27° from a), which is too rough to count as a value, and the plasmon gets none either.", "Up to 8 eV, the mean ε₂ of the transitions between bands has local peaks of 37 at 0.6 eV, 8.7 at 3.7 eV and 8.7 at 6.5 eV. It is already over 1 at 0.3 eV, the lowest energy that is looked at, so no onset is given.", "At 633 nm, by axis, ε is −0.67 + 3.2i at 48° from c, 1.6 + 3.7i along b and 7.0 + 5.8i at 34° from a. Depending on the polarisation, the reflectance runs from 20 to 30%, a contrast of 10 points.", "Between 0.5 and 5 eV, a small sphere of it in water absorbs with its most prominent peak at 1.88 eV, where its cross-section for each volume is 26 μm² per μm³ and ε is −2.3 + 3.9i for the polarisation that absorbs most. By 5 eV that cross-section has risen further, to 31. The sphere's plasmon needs ε₁ near −3.5 and a small ε₂.", "From 0.58 eV to 1.99 eV, ε₁ is negative for one polarisation and positive for another, and that is the widest of several such stretches. But to count as hyperbolic it has to be larger in size than ε₂ in both, and no such range is 0.05 eV wide. Within that stretch it comes nearest at 1.52 eV, where ε is −11 + 11i at 46° from c and 8.9 + 4.9i at 32° from a.", "The remaining notes are on the crystal's structure and ground state.", "Another structure of this formula, one from the Materials Project in space group Cc, lies 18 meV per atom below the crystal.", "The ground state's bands, in r²SCAN, touch or overlap only slightly, and that functional can close a real gap."]}, "run_times": {"this_property": ["r²SCAN single point with independent-particle optics (10 atoms, 280 k-points, 140-point k-mesh for the optics, 187 bands, k·p interpolation between the k-points): 57 s on 16 vCPUs (AMD EPYC)."]}}